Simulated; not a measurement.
{"formula": "Ti5W", "space_group": "P-62m", "property": "optical response and colour of a metal", "method": {"name": "r²SCAN", "program": "dft", "known_error": "In our tests on 21 metals, its reflectance near 633 nm missed the measured one by 4 percentage points in the median, but by 19 to 28 in copper, TiN and AuAl₂, and in an earlier test by 38 in VN."}, "notes": ["The spectrum is that of independent particles, without local fields or spin–orbit coupling. The free electrons' damping isn't calculated, but taken as 0.1 eV. The transitions between bands are smeared by 0.1 eV, and their lifetimes, which would smooth peaks and dips, are left out.", "A reflectance is a flat surface's at normal incidence, and the colour is that of its mirror reflection in daylight. They and ε are means over polarisations. The film is free-standing and has that mean ε, and the sunlight is AM1.5G. The sphere is far smaller than the wavelength, and a value for a range is a mean over photon energy.", "These are the figures of the magnetic order that is given, and can change much with that order. The plasma energy and colour can be far off if the moments are false.", "The lowest plasmon is taken as the first energy at which ε₁ rises through zero with an ε₂ under 2, or under 5 if that zero is sharp. The strongest peak of energy loss can lie far higher. Over 8 eV ε₁ often grazes zero, so the plasmon can be many eV wide, and another zero could have counted. Its energy hasn't been tested against measurement."], "caution": "The crystal's structure or ground state is in some doubt; see the notes after the results.", "structure": {"cell": {"a": 5.005, "c": 4.694}, "sites": [["Ti", "2c", "1/3", "2/3", 0], ["Ti", "3g", 0.3194, 0, 0.5], ["W", "1a", 0, 0, 0]], "relaxed_in": "r²SCAN", "starting_structure": "a calculated one from the Open Quantum Materials Database"}, "values": {"unscreened_plasma_energy_of_free_electrons_eV": 3.25, "least_unscreened_plasma_energy_over_polarisations_eV": 3.09, "polarisation_of_plasmon_and_onset": "along c", "lowest_plasmon_eV": 9.58, "interband_onset_eV": null, "reflectance_percent": {"450 nm": 56, "550 nm": 60, "633 nm": 63, "650 nm": 63}, "permittivity_at_633_nm": {"ε1": -5.4, "ε2": 28}, "interband_ε2": {"0.5 eV": 76, "0.75 eV": 37, "1 eV": 40, "1.25 eV": 43, "1.5 eV": 38, "2 eV": 27, "3 eV": 17, "5 eV": 9.2}, "plasmonic_quality_−ε1/ε2_at_633_nm": 0.19, "colour_CIELAB": {"L*": 82, "a*": 3, "b*": 4, "C*": 5}, "sunlight_absorbed_by_an_opaque_piece_percent": 39, "daylight_through_a_10_nm_film_percent": 19, "width_of_hyperbolic_range_eV": 0.0, "absorption_of_a_small_sphere_in_water_um2_per_um3": {"400 to 700 nm": 12, "700 to 1350 nm": 3.5}, "mean_interband_ε2_from_800_to_2500_nm": 43}, "ground_state": {"method": "r²SCAN", "program": "dft", "energy_above_hull_meV_per_atom": 148, "magnetic_order": "ferromagnetic"}, "notes_on_the_results": {"notes": ["The free electrons' plasma energy is 3.25 eV (3.1 across c and 3.5 along c). The plasmon is given for light polarised along c, where the crystal conducts best. That polarisation's ε₁ first rises through zero at 0.86 eV, but with an ε₂ of 38 that is too damped to count as a plasmon. The lowest zero that is sharp, or has little loss, is the plasmon at 9.58 eV.", "For light polarised along c, the ε₂ of the transitions between bands is already over 1 at 0.3 eV, the lowest energy that is looked at, so no onset is given. A clear window, in which it stays under 1 just above the plasmon, is looked for only where the plasmon lies under 5 eV.", "At 633 nm, by axis, ε is 1.8 + 27i across c and −20 + 30i along c. Depending on the polarisation, it reflects 58% across c and 73% along c, a contrast of 16 points by the unrounded values.", "The absorption of a small sphere of it in water has no strong, clear peak between 0.5 and 5 eV, but rises to 45 μm² per μm³ by 5 eV. The sphere's plasmon needs ε₁ near −3.5 and a small ε₂.", "From 1.35 eV to 2.16 eV, ε₁ is negative for one polarisation and positive for another, and that is the widest of several such stretches. But to count as hyperbolic it has to be larger in size than ε₂ in both, and no such range is 0.05 eV wide. Within that stretch it comes nearest at 1.45 eV, where ε is 5.7 + 35i across c and −8.0 + 49i along c.", "The remaining notes are on the crystal's structure and ground state.", "Another structure of this formula, one from Alexandria in space group Cmmm, lies 73 meV per atom below the crystal.", "DFT often gives a metal weak moments that the real one lacks, so this one's may not be real."]}, "run_times": {"this_property": ["r²SCAN single point with independent-particle optics (6 atoms, 1,100 k-points, 101 bands, k·p interpolation between the k-points, spin-polarised): 3.8 min on 4 vCPUs (Intel Xeon)."]}}